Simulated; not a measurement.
{"formula": "SrPd2AuGe", "space_group": "P4/nmm", "property": "Mössbauer parameters", "of": {"nucleus": "197Au"}, "method": {"name": "r²SCAN", "program": "dft", "known_error": "Those of linear gold(I) were 11 to 38% too small, and those of square-planar gold(III) up to 1.9 mm/s off, most of all where the measured one is near zero."}, "notes": ["Spin–orbit coupling is left out, which can move the gradients at and beside Au. In our tests it moved some heavy elements' by next to nothing, and Bi's in Bi₂Se₃ by over half.", "The line was fitted to shifts from −1.47 to +2.45 mm/s, so one outside that range may be further off."], "values": {"sites": {"Au": {"isomer_shift_mm_per_s": null, "quadrupole_splitting_mm_per_s": -2.61, "Vzz_1e21_V_per_m2": -24.6, "asymmetry": 0, "Vzz_axis": "along c (towards a neighbouring Ge)"}}}, "structure": {"origin_choice": 2, "cell": {"a": 5.99, "c": 5.642}, "sites": [["Sr", "2a", 0.75, 0.25, 0], ["Pd", "4e", 0, 0, 0.5], ["Au", "2c", 0.25, 0.25, 0.1751], ["Ge", "2c", 0.25, 0.25, 0.7302]], "relaxed_in": "r²SCAN", "starting_structure": "a calculated one, made by putting other elements into a structure from the Materials Project or the Crystallography Open Database and relaxing it with the learned potential PET-OMat"}, "ground_state": {"method": "r²SCAN", "program": "dft", "energy_above_hull_meV_per_atom": 43, "magnetic_order": "none"}, "notes_on_the_results": {"notes": ["The parameters are for atoms at rest. Velocities are for the γ ray of 77.3 keV. The splitting has the sign of eQVzz, for the ground level's tabulated quadrupole moment Q of +547 mb (Stone, IAEA, INDC(NDS)-0833, 2021).", "At Au the isomer shift comes out as +4.84 mm/s.", "By Löwdin's projections in the DFT code, Au's d orbitals hold 9.65 electrons, and dxy + dx²−y² − (dxz + dyz)/2 − dz² is +0.07, with z along the axis of Vzz. These counts move charge from anions to cations, so they compare only between sites with like neighbours, and to about 0.03 electron. A positive imbalance makes Vzz more positive, but uneven p orbitals, which aren't counted, often outweigh it.", "The isomer shift is against a source in Pt, from the density at the nucleus by a straight line that is fitted to the measured shifts of 12 sites. It misses those by nearly a fifth of their range, so the shift isn't given as a value."]}, "run_times": {"this_property": ["r²SCAN single point with electric field gradients (10 atoms, 1,960 k-points): 2.8 min on 4 vCPUs (Intel Xeon).", "r²SCAN single point with electric field gradients on a coarser k-mesh as a check (10 atoms, 896 k-points): 86 s on 4 vCPUs (Intel Xeon).", "r²SCAN single point (10 atoms, 432 k-points): 30 s on 4 vCPUs (AMD EPYC).", "Together these used 19 vCPU-minutes."]}}